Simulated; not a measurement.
{"formula": "CrNbS5", "space_group": "P2_1/m", "property": "surface energy and work function", "of": {"face": "(1 0 0)", "termination": "S, with S at 1.00 Å and S at 1.51 Å beneath it as cut"}, "method": {"name": "r²SCAN+rVV10 on a slab", "program": "dft", "known_error": "In our r²SCAN tests on four faces of Fe and Ni, work functions were 0.25 to 1.0 eV too low, and Fe's mean surface energy matched measurement; other magnets' are untested."}, "notes": ["The slab was started in the crystal's magnetic order, and no other was tried at the face.", "The surface stress is rough: in our test on one face of a metal, it went from 0.8 to 1.9 N/m with the mesh and the thickness.", "Layers, chains or molecules can stay where the learned potential left them, with forces under the limit, so the outer atoms' moves are unsure.", "The moments are sizes, for each element's outermost atoms, however deep those lie. Each is within a sphere whose radius is about 0.4 of its atom's shortest bond, so a change in that bond at the face changes the value by that alone.", "The cut breaks no bond between nearest neighbours.", "The slab is bare and stoichiometric. A learned potential (PET-OMat) chose its cut and starting positions, from which r²SCAN+rVV10 relaxed it. A reconstruction may have been missed, and no other thickness was tried.", "The remaining notes are on the crystal's structure and ground state.", "Without a U, r²SCAN+rVV10 can turn an insulating sulfide or selenide with moments into a metal, as r²SCAN did GaV₄S₈ in our tests, though most such metals had no gap in HSE06 either.", "r²SCAN+rVV10 can give a metal moments that are too large, or that the real one lacks, and can choose the wrong order."], "caution": "The crystal's structure or ground state is in some doubt; see the notes after the results.", "values": {"surface_energy_J_per_m2": 0.22, "cleavage_energy_meV_per_A2": 27.5, "work_function_eV": 5.21, "tensile_surface_stress_averaged_over_directions_N_per_m": 0.3, "outer_atoms_move_out_from_slab_middle_A": {"S": -0.02}, "moment_within_spheres_of_topmost_atoms_μB": {"Cr": 2.56}, "their_moment_within_spheres_in_the_crystal_μB": {"Cr": 2.58}}, "structure": {"cell": {"a": 8.683, "b": 3.394, "c": 9.926, "beta": 116.26}, "sites": [["Cr", "2e", 0.0752, 0.25, 0.3981], ["Nb", "2e", 0.7699, 0.25, 0.86], ["S", "2e", 0.0153, 0.25, 0.1344], ["S", "2e", 0.1365, 0.25, 0.6499], ["S", "2e", 0.3421, 0.25, 0.0162], ["S", "2e", 0.4699, 0.25, 0.2478], ["S", "2e", 0.7242, 0.25, 0.5868]], "relaxed_in": "r²SCAN+rVV10", "starting_structure": "a calculated one from the Alexandria database", "slab": {"atoms": 28, "thickness_A": 15.6, "surface_cell": {"a": 3.39, "b": 9.93, "gamma": 90.0}}}, "ground_state": {"method": "r²SCAN+rVV10", "program": "dft", "energy_above_hull_meV_per_atom": 4, "magnetic_order": "ferromagnetic", "kind_of_order_is_decided_in_this_method": false}, "notes_on_the_results": {"notes": ["The remaining notes are on the crystal's structure and ground state.", "The magnetic order is undecided, since the lowest states are too close to rank with confidence."]}, "run_times": {"this_property": ["The learned potential PET-OMat, first guess at the structure, which DFT may not use (14 atoms): 11 s on 4 vCPUs (AMD EPYC).", "The learned potential PET-OMat, screening and relaxations of candidate slabs, 3 runs (at most 96 atoms): from 84 s (1 face) to 4.3 min (14 faces) on 16 vCPUs, summing to 7.5 min.", "r²SCAN+rVV10 relaxation in a fixed cell, 3 runs (spin-polarised, cell with vacuum): from 2.0 min (28 atoms, 44 k-points, 5 steps) to 5.0 min (42 atoms, 33 k-points, 6 steps) on 16 vCPUs (Intel Xeon), summing to 11 min.", "r²SCAN+rVV10 single point, 6 runs (spin-polarised): from 56 s (14 atoms, 960 k-points) to 6.3 min (42 atoms, 64 k-points, cell with vacuum) on 16 vCPUs (Intel Xeon), summing to 14 min.", "Together these used 8.6 vCPU-hours.", "These runs were for 3 cuts of its faces together."]}}